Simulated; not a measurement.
{"formula": "InGaTe2", "space_group": "I4/mcm", "property": "Seebeck coefficient against doping and temperature", "of": {"carriers": "electrons"}, "method": {"name": "Boltzmann equation at a constant relaxation time, on HSE06's bands with spin–orbit coupling, as our own script fitted them to its levels and r²SCAN's", "program": "The DFT code and BoltzTraP2 26.3.1", "known_error": "In our tests on five undoped semimetals at 300 K, it had the wrong sign in two, and missed the measured coefficients by 8 to 79 μV/K, while it gave another, Fe₂VAl, a false gap of about 1 eV. In later tests with the DFT code on ScAs and WSi₂, whose bands overlap by over 1 eV, it had the right signs, and missed their small coefficients by up to 7 μV/K. In our tests on 16 doped crystals with gaps under 1 eV in r²SCAN, it missed 66 measured coefficients by 20 μV/K in the median, and nine in ten by under 70."}, "notes": ["BoltzTraP2 interpolated the bands from 191 k-points that symmetry leaves distinct, and misses further points near the edges by about 2 meV.", "Each mass is that of one parabolic band with as many electrons and the same conductivity or Seebeck coefficient. Those are of the electrons alone, and count the undoped crystal's own among them.", "The values without an axis are for grains of all orientations side by side.", "While one sign of carrier conducts, the coefficient depends on how the relaxation time changes with energy, and not on its length. The second set of values has scattering in proportion to the density of states, which in doped crystals missed measurements by more, nearly always falling short, and sometimes had the wrong sign.", "Doping only moves the Fermi level in the static crystal's bands, which is crude at 10²¹ per cm³. Phonon drag and polarons are left out, and whether the crystal can be so doped or so heated isn't calculated."], "caution": "Some of these results are doubtful; see the notes after them.", "values": {"net_doping_per_cm3": [1e+18, 1e+19, 1e+20, 1e+21], "seebeck_coefficient_microvolt_per_K": {"300 K": [48, -81, -86, -22], "600 K": [21, -15, -144, -43], "900 K": [-7, -25, -140, -65]}, "seebeck_coefficient_with_scattering_by_density_of_states_microvolt_per_K": {"300 K": [58, -43, -55, -4], "600 K": [39, 16, -87, -9], "900 K": [26, 15, -70, -18]}, "seebeck_coefficient_by_axis_microvolt_per_K": {"a": {"300 K": [76, -58, -81, -21], "600 K": [54, 21, -129, -41], "900 K": [32, 16, -110, -62]}, "c": {"300 K": [-123, -176, -100, -24], "600 K": [-173, -192, -185, -47], "900 K": [-194, -204, -216, -69]}}, "conductivity_over_relaxation_time_1e18_per_ohm_m_s": {"300 K": [0.98, 1.1, 6.2, 80], "600 K": [3.4, 3.3, 7.0, 77], "900 K": [6.5, 6.5, 9.1, 73]}, "conductivity_over_relaxation_time_by_axis_1e18_per_ohm_m_s": {"a": {"300 K": [1.3, 1.3, 6.9, 72], "600 K": [4.3, 4.2, 7.6, 70], "900 K": [8.0, 7.9, 9.8, 66]}, "c": {"300 K": [0.42, 0.62, 4.8, 96], "600 K": [1.5, 1.7, 5.9, 92], "900 K": [3.4, 3.6, 7.8, 87]}}, "undoped_seebeck_coefficient_microvolt_per_K": {"300 K": 64, "600 K": 25, "900 K": -6}, "undoped_seebeck_coefficient_with_scattering_by_density_of_states_microvolt_per_K": {"300 K": 69, "600 K": 41, "900 K": 27}, "undoped_seebeck_coefficient_by_axis_microvolt_per_K": {"a": {"300 K": 91, "600 K": 57, "900 K": 34}, "c": {"300 K": -112, "600 K": -170, "900 K": -193}}, "undoped_conductivity_over_relaxation_time_1e18_per_ohm_m_s": {"300 K": 1.0, "600 K": 3.4, "900 K": 6.5}, "undoped_conductivity_over_relaxation_time_by_axis_1e18_per_ohm_m_s": {"a": {"300 K": 1.3, "600 K": 4.3, "900 K": 8.1}, "c": {"300 K": 0.4, "600 K": 1.4, "900 K": 3.4}}, "undoped_carriers_of_each_sign_per_cm3": {"300 K": 5.7e+18, "600 K": 2.2e+19, "900 K": 4.4e+19}, "fermi_level_above_the_conduction_band_bottom_eV": {"300 K": [-0.02, 0.0, 0.11, 0.48], "600 K": [-0.03, -0.01, 0.09, 0.48], "900 K": [-0.03, -0.02, 0.07, 0.46]}, "conductivity_mass_in_electron_masses": {"300 K": [0.44, 0.44, 0.45, 0.35], "600 K": [0.44, 0.44, 0.43, 0.37], "900 K": [0.41, 0.41, 0.4, 0.39]}, "seebeck_mass_in_electron_masses": {"300 K": [0.67, 0.66, 0.66, 0.73], "600 K": [0.71, 0.71, 0.77, 0.73], "900 K": [0.79, 0.79, 0.81, 0.74]}, "highest_power_factor_over_relaxation_time_1e10_W_per_m_K2_s": {"300 K": 8.2, "600 K": 25, "900 K": 43}, "doping_at_that_power_factor_per_cm3": {"300 K": 3e+20, "600 K": 4e+20, "900 K": 4e+20}, "seebeck_coefficient_at_that_power_factor_microvolt_per_K": {"300 K": -60, "600 K": -98, "900 K": -115}, "with_a_coefficient_of_at_least_100_microvolt_per_K": {"highest_power_factor_over_relaxation_time_1e10_W_per_m_K2_s": {"300 K": 4.5, "600 K": 25}, "doping_at_that_power_factor_per_cm3": {"300 K": 7e+19, "600 K": 3e+20}, "seebeck_coefficient_at_that_power_factor_microvolt_per_K": {"300 K": -100, "600 K": -102}}, "gap_of_these_bands_eV": 0.05}, "structure": {"cell": {"a": 8.41, "c": 6.743}, "sites": [["In", "4a", 0, 0, 0.25], ["Ga", "4b", 0, 0.5, 0.25], ["Te", "8h", 0.1717, 0.6717, 0]], "relaxed_in": "r²SCAN+rVV10", "starting_structure": "a calculated one from the Materials Project"}, "ground_state": {"method": "r²SCAN+rVV10", "program": "dft", "energy_above_hull_meV_per_atom": 79, "magnetic_order": "none"}, "notes_on_the_results": {"notes": ["The bands are r²SCAN's, corrected by a fit to HSE06's own levels at 48 k-points. Near the edges the fit misses a point that is left out of it by about 13 meV, on average.", "The bands have a gap of 0.05 eV, against an overlap of 0.04 eV in r²SCAN with spin–orbit coupling. A narrow gap or an overlap can change much with the method, and these results with it.", "Within 0.3 eV of their bottom, the conduction bands have minima at a point near k = (0.99, 0.01, 0.11) (2 valleys) and at a point near k = (0.5, 0.5, 0.25) (4 valleys, 0.16 eV higher). Here k is in the reciprocal axes of the conventional cell. Valleys with a barrier of under 15 meV between them count as one.", "If the real crystal has a gap, even HSE06 may leave it too narrow or closed, since the structure was relaxed without one, which can move the bonds that set it.", "The undoped crystal's own electrons and holes change the coefficient by 10 μV/K or more up to 10¹⁹ per cm³ at 300 K, up to 10²⁰ at 600 K and up to 10²⁰ at 900 K, and the second set's often at heavier doping and lower temperature too. Those values, of which some even have their sign reversed, hang on the gap, and on giving electrons and holes the same relaxation time.", "The undoped values hang on the gap, and the coefficient above all on the assumption that electrons and holes have the same relaxation time. At 900 K the two sets disagree even in its sign, so the bands alone don't settle it.", "The highest power factor is sought among the dopings of 10¹⁷ to 10²¹ per cm³ that give the coefficient the carriers' own sign, and leave the Fermi level within 0.5 eV of the gap. At 300 and 600 K its coefficient is under 100 μV/K in size, so the carriers' own conduction of heat would leave a poor thermoelectric.", "The remaining notes are on the crystal's structure and ground state.", "The ground state's bands, in r²SCAN+rVV10, touch or overlap only slightly, and that functional can close a real gap."]}, "run_times": {"this_property": ["r²SCAN single point, 2 runs (8 atoms): 6 s (45 k-points) and 13 s (360 k-points) on 4 vCPUs (AMD EPYC).", "r²SCAN single point with band energies, 3 runs (8 atoms, 192 k-points): from 14 s (bands at 35 k-points) to 22 s (bands at 94 k-points) on 4 vCPUs (AMD EPYC), summing to 54 s.", "r²SCAN single point with band energies (8 atoms, 192 k-points, bands at 309 k-points): 12 s on 16 vCPUs (AMD EPYC).", "r²SCAN+SOC single point with band energies, 6 runs (8 atoms, 6×6×6 k-mesh): from 13 s (bands at 6 k-points) to 37 s (bands at 124 k-points) on 16 vCPUs (AMD EPYC), summing to 2.2 min.", "Gaussian-process model of a hybrid's correction to the bands, 4 runs: 1 to 2 s each on 4 vCPUs (AMD EPYC), summing to 5 s.", "HSE06+SOC single point with band energies, 3 runs (8 atoms, 3×3×3 k-mesh, light settings): from 65 s (bands at 12 k-points) to 88 s (bands at 18 k-points) on 16 vCPUs (AMD EPYC), summing to 3.8 min.", "BoltzTraP2, band interpolation and Boltzmann transport (8 atoms, 4 bands, 191 irreducible k-points): 7 s on 4 vCPUs (AMD EPYC).", "BoltzTraP2, band interpolation and search for valleys (8 atoms, 4 bands, 191 irreducible k-points): 5 s on 4 vCPUs (AMD EPYC).", "Together these used 1.8 vCPU-hours."]}}